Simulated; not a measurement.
{"formula": "Mn3As", "space_group": "Cmcm", "property": "relaxed structure and formation energy", "method": {"name": "r²SCAN", "program": "dft", "known_error": "On magnetic metals in our tests, it missed measured formation enthalpies by 0.08 eV per atom and volumes by 2% on average. Its competing phases and elements may have used any of our builds. Put on one zero, their energies agreed within 0.13 meV per atom in nine of ten, but about one magnetic run in fifty ended in another state."}, "notes": ["The hull is built from a list of measured and predicted phases of these elements, in the same method. Most of those were relaxed by a learned potential and then loosely by DFT, which in a few left the potential's cell as it was.", "In our tests the cohesive energies of 22 transition metals missed by 0.4 eV per atom on average, and a compound carries its elements' errors in proportion.", "The states at the Fermi level are averaged over about 0.1 eV.", "A label such as Mn1 counts that element's sites, in the structure's order.", "The formation energy is relative to antiferromagnetic δ-Mn (lower in r²SCAN than its usual form) and black As (not its usual form).", "r²SCAN can give a metal moments that are too large, or that the real one lacks, and can choose the wrong order.", "r²SCAN's large moments on Mn made several metals' volumes over 5% too large in our tests."], "structure": {"cell": {"a": 3.846, "b": 16.517, "c": 3.85}, "sites": [["Mn", "4c", 0, 0.0562, 0.25], ["Mn", "4c", 0, 0.4448, 0.25], ["Mn", "4c", 0, 0.8148, 0.25], ["As", "4c", 0, 0.6613, 0.25]], "relaxed_in": "r²SCAN", "before_relaxation": {"source": "a calculated one from the Materials Project", "space_group": "Cmcm", "cell": {"a": 3.658, "b": 17.022, "c": 3.877}, "sites": [["Mn", "4c", 0, 0.0546, 0.25], ["Mn", "4c", 0, 0.4402, 0.25], ["Mn", "4c", 0, 0.8106, 0.25], ["As", "4c", 0, 0.6616, 0.25]]}}, "values": {"formation_energy_eV_per_atom": -0.275, "energy_above_hull_meV_per_atom": 0, "cohesive_energy_eV_per_atom": 3.41, "band_gap_eV": 0.0, "states_at_fermi_level_per_eV_per_atom": 0.57, "unenhanced_sommerfeld_coefficient_mJ_per_K2_per_mol_of_atoms": 1.34, "density_g_per_cm3": 6.51, "volume_Å3_per_atom": 15.29, "magnetic_order": "antiferromagnetic", "kind_of_order_is_decided_in_this_method": true, "net_moment_μB_per_formula_unit": 0.0, "dimensions_of_bonding": 3, "is_polar": false, "nearest_neighbours_Å": {"Mn–As": 2.54}, "neighbours": {"Mn1": "2 As at 2.59 Å and 10 Mn at 2.66 to 2.87 Å", "Mn2": "2 As at 2.60 Å and 10 Mn at 2.65 to 2.88 Å", "Mn3": "5 As (1 at 2.54 and 4 at 2.75 Å) and 4 Mn (2 at 2.87 and 2 at 2.88 Å)", "As": "9 Mn at 2.54 to 2.75 Å"}, "lowest_mixture_of_other_formulas": [{"formula": "Mn2As", "space_group": "P4/nmm", "share_of_atoms": 0.75, "formation_energy_eV_per_atom": -0.364, "structure_is_from": "the Materials Project"}, {"formula": "Mn", "share_of_atoms": 0.25}], "energy_above_that_mixture_meV_per_atom": -2}, "notes_on_the_results": {"notes": ["DFT reaches this structure both by itself and after a learned potential has taken the relaxation's first steps. No distortion of lower symmetry was looked for, except any that an order of spins or orbitals brings, so the crystal may be unstable against one.", "Through their 2 As, Mn1 and Mn2 each share edges with 2 Mn, and corners with 12 Mn (Mn–As–Mn 63 to 132°). Through its 5 As, Mn3 shares edges with 12 Mn, and corners with 16 Mn (Mn–As–Mn 128 to 164°).", "Another structure of this formula, one built by analogy in space group I-4, lies 50 meV per atom above the crystal.", "The relaxed crystal is itself among the listed phases, one from the Materials Project, and the Materials Project or the COD lists a sample in its space group."]}, "run_times": {"relaxation_and_ground_state": ["r²SCAN single point (8 atoms, 100 k-points, spin-polarised): 4.5 min on 4 vCPUs (Intel Xeon).", "r²SCAN relaxation, 6 runs (spin-polarised): from 29 s (8 atoms, 320 k-points, 4 steps) to 77 s (8 atoms, 189 k-points, 5 steps) on 4 vCPUs, summing to 5.1 min.", "r²SCAN relaxation, 3 runs (spin-polarised): from 22 s (16 atoms, 150 k-points, 7 steps) to 22 s (8 atoms, 320 k-points, 6 steps) on 16 vCPUs, summing to 66 s.", "r²SCAN single point, 44 runs (spin-polarised): from 8 s (8 atoms, 384 k-points, light settings) to 2.2 min (16 atoms, 192 k-points, light settings) on 4 vCPUs, summing to 25 min.", "r²SCAN single point, 4 runs (spin-polarised): from 9 s (16 atoms, 192 k-points, light settings) to 12 s (8 atoms, 720 k-points) on 16 vCPUs (AMD EPYC), summing to 41 s.", "r²SCAN single point (16 atoms, 192 k-points, spin-polarised, light settings): 3 s on one H100 GPU.", "r²SCAN single point with band energies (8 atoms, 720 k-points, bands at 334 k-points, spin-polarised): 2.2 min on 4 vCPUs (Intel Xeon 6975P-C).", "Together these used 2.9 vCPU-hours and 3 s of an H100."]}}